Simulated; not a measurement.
{"formula": "SrSnO3", "space_group": "I4/mcm", "property": "point defect", "of": {"defect": "Cl on O's site", "site": ["O", "4a", 0, 0, 0.25]}, "method": {"name": "r²SCAN supercell at one k-point, searched from several starting structures in PBEsol, corrected for its size, and set against HSE06's band edges", "program": "VASP 6.6.1, with our DFT code for the band edges and the permittivity, and pydefect 0.10.1 for the correction", "known_error": "Twenty donors' levels were 0.15 eV from measured ones on average, but the seven deeper than 0.1 eV were 0.4 off and the worst 1.4; formation energies were 0.5 eV off for Schottky and Frenkel pairs, nearly all in halides, and a like calculation of neutral oxygen vacancies was 0.8 eV off."}, "notes": ["The remaining notes are on the crystal's structure and ground state.", "A real form can lie above another if it is made at high pressure or temperature. DFT can also misrank two forms, as r²SCAN puts rutile above anatase, and hcp Co above bcc.", "The gap in r²SCAN is typically 20 to 30% too narrow, by our tests."], "caution": "Some of these results are doubtful; see the notes after them.", "values": {"host_band_gap_eV": 3.48, "stable_charges": [1, 0], "transition_levels": [{"charges": "+1/0", "above_valence_band_eV": 3.46, "below_conduction_band_eV": 0.01, "kind": "shallow donor"}], "formation_energy_with_fermi_level_at_valence_band_top_eV": {"+1": -0.23, "0": 3.23}, "formation_energy_with_fermi_level_in_mid_gap_eV": 1.51, "growth_for_these_energies": {"favours_the_defect": "most", "chemical_potentials_from_elements_at_0_K_eV": {"Cl": -2.3, "O": -2.8}, "in_equilibrium_with": ["elemental Sn", "solid SrCl₂ from the Materials Project", "solid SnO₂ from the Materials Project"]}}, "structure": {"cell": {"a": 5.675, "c": 8.225}, "sites": [["Sr", "4b", 0, 0.5, 0.25], ["Sn", "4c", 0, 0, 0], ["O", "4a", 0, 0, 0.25], ["O", "8h", 0.1979, 0.6979, 0]], "relaxed_in": "r²SCAN", "starting_structure": "a calculated one from the Materials Project"}, "ground_state": {"method": "r²SCAN", "program": "our DFT code", "energy_above_hull_meV_per_atom": 7, "magnetic_order": "none"}, "notes_on_the_results": {"notes": ["Charges from +1 to −1 were calculated, in a supercell of 60 atoms whose images lie 9.9 Å apart. There, at one mean-value k-point, away from Γ, VASP relaxed seven defect structures with PBEsol, and then, with r²SCAN, the best at each charge that the defect held. A relaxation stops, often at its first step in the second functional, once it is predicted to gain under 4 meV more in the first or 8 meV in the second, and that gain is counted. One that runs out of steps may have up to 50 meV left. The size correction (after Kumagai and Oba) uses a static permittivity of 15.2 to 18.8 by axis. Of two sites it is on the one that is lowest at a charge of +1, by 0.17 eV in PBEsol. Its other charges were started only there, and on another site its levels may differ.", "Aligned by the mean electrostatic potential, HSE06's valence-band top lies 0.82 eV below r²SCAN's, and its conduction-band bottom 0.09 eV above r²SCAN's, whose gap is 2.57 eV with the supercell's settings. These values leave out spin–orbit coupling, which hardly changes the ground state's gap. Unless it is said below, a deep level stays put while those edges move, so its depth changes by that edge's shift.", "The level (+1/0) is shallow: no deeper state of its electron was found by a search that began in PBEsol, and a hydrogen-like model with a calculated band mass of 0.31 free-electron masses binds it by roughly 0.014 eV.", "At a charge of +1, it has 2 Sn at 2.43 Å, 4 Sr at 2.81 to 3.19 Å and 2 O at 2.93 Å, where O had 2 Sn at 2.06 Å, 4 Sr at 2.84 Å and 2 O at 2.90 Å.", "At a charge of −1 the extra electrons spread widely from each of the search's usual starting structures that settled in PBEsol, whose conduction band lies too low. So two distorted starting structures were relaxed again at a k-point where that band lies 1.05 eV higher. None gave a settled structure with those electrons localised in the gap. A DX centre isn't ruled out.", "Cl₂ and O₂ are taken as no richer than at 1000 K and 1 bar, and all else is at 0 K. With the Fermi level less than 0.23 eV above the valence-band top its energy is below zero, so it would form until it had pushed the Fermi level back.", "Only the nearest neighbours are listed, so longer bonds may be left out. HSE06 often makes so wide a gap too narrow, by a few tenths of an eV or, in the widest, by over 2 eV, so levels may lie further from one edge or both than is given, and one just inside the true gap may be missed. The edges' error also passes into the formation energies of charged states, and of those with a shallow or localised carrier.", "The remaining notes are on the crystal's structure and ground state.", "The crystal lies 7 meV per atom above another structure of this formula, a measured one (COD 9014162) in space group Pnma."]}, "run_times": {"this_property": ["Our DFT code, HSE06 single point with band energies (10 atoms, 75 k-points, bands at 3 k-points): 27 s on 16 vCPUs (AMD EPYC).", "Our DFT code, r²SCAN single point with band energies (10 atoms, 5×5×5 k-mesh, bands at 4 k-points): 6 s on 4 vCPUs (AMD EPYC).", "Our DFT code, r²SCAN DFPT Γ-point phonons, permittivity and Born charges with their ground state (10 atoms, 5×5×5 k-mesh, further k-points of its own for the field's response): 19 s on 16 vCPUs (AMD EPYC).", "pydefect, finite-size charge corrections, 6 runs: 2 to 3 s each on 4 vCPUs (AMD EPYC), summing to 14 s.", "Its runs, timed or not, include those on the perfect crystal, and any on an element, but not those behind its hull of competing phases."]}}